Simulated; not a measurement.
{"property": "migration barrier of a dopant or an impurity", "host": "InGaZnO4", "host_structure": "ordered crystalline", "guest": "W", "defect": "interstitial W", "charge": 6, "unpaired_electrons": 0, "choice_of_charge": "A rough first look in r²SCAN tried the charges +6, +5, +4, +3 and +2. This one was taken as the lowest of those over part of the gap. It needn't be the stable one at a given Fermi level.", "definition": "The highest point of the lowest path that was found on which the guest can travel without end in at least one direction, counted from the defect's lowest form (a form is a relaxed local minimum), at a fixed charge and spin. As for diffusion in equilibrium, the path needn't pass through that form, though a guest that starts there has to get out of it first. The guest may take a host atom's site while that atom stays beside it (within 3.3 Å for the lowest form, unless the path has a lower one, and about 4.6 Å on the way, or 0.3 Å more in the larger cell). It leaves out the energy to form the defect, and any trapping at others.", "method": "Plane-wave PAW DFT in our DFT code, on the host's r²SCAN lattice, with the supercell fixed and all atoms free. Forms were relaxed from many starts and joined by climbing-image elastic bands, in r²SCAN at 420 eV, in 84 sites with one mean-value k-point. The search then went on from its low forms and hops in 252 sites with one mean-value k-point. In all it took 273 relaxations and 221 bands in r²SCAN. r²SCAN's barrier is from single points on the deciding structures, at 520 eV with 2×2×2 k-points. HSE06's adds to each of those the change from r²SCAN to HSE06 in the 84-site cell, where both relaxed the forms and the bands. HSE06 had no search of its own. The barrier has no spin polarisation. Single points at 420 eV, with the searches' k-points, then tested the lowest form and the highest saddle against r²SCAN's triplet and, if that lay under 2.5 eV above, against a start with opposite spins. Warnings about magnetism can come from those. A charged cell has a uniform background, and no correction, which would nearly cancel in a barrier. There is no zero-point, thermal, spin–orbit or added dispersion term.", "known_errors": "Against measured barriers of interstitials, r²SCAN missed 13 in covalent semiconductors, mostly silicon, by 0.11 eV on average (at worst 0.75 too low); 5 of H, Li and He in TiO₂, SnO₂ and In₂O₃ by 0.42 eV on average (at worst 1.15 too low); and 10 loosely measured ones, most in nitrides, by 0.43 eV on average (at worst 1.15 too low). HSE06 did about as well. None was of a halogen or in HfO₂, ZrO₂ or Al₂O₃, and a measured barrier can include trapping or be along a harder direction. The search can miss a lower form or path. A second one, with other random starts and twice the effort, moved 3 of 97 barriers by over 0.1 eV. VASP, on the same structures, came within 0.02 eV of 18 r²SCAN barriers of closed-shell defects in hosts with a gap, on average, and 0.11 at worst.", "doubts": ["Some of these results are doubtful; see the notes after them."], "migration_barrier_eV": {"r2SCAN": 1.58, "HSE06": 1.55}, "r2SCAN_barrier_is_for_travel": "along [0 1 0]", "directions": {"about": "These are r²SCAN's as relaxed, and those by extent count from form A. Directions and planes are in the conventional cell, and stand for their equivalents, which together may span more dimensions than one path does. All but the lowest had a lighter search, and so are upper bounds.", "r2SCAN_barriers_by_extent_of_travel_eV": {"along [0 1 0]": 1.57, "within the (0 0 1) plane": 1.93, "in all three dimensions": 3.03}}, "path": {"about": "Structures and energies here are r²SCAN's as relaxed, before the final single points, and energies count from form A. A letter stands for all of a form's copies by symmetry, and a hop may be taken either way. Up to five of the lowest forms are listed, with those on the path. Other atoms than those named may lie well off their sites.", "forms": {"A": {"r2SCAN_energy_eV": 0.0, "is": "W 0.7 Å from a site of In, with a displaced In atom 3.1 Å from it. Nearest to the guest are 7 O at 1.87 to 2.26 Å."}, "B": {"r2SCAN_energy_eV": 0.03, "is": "W 0.4 Å from a site of In, with a displaced In atom 3.0 Å from it. Nearest to the guest are 6 O at 1.87 to 2.01 Å."}, "C": {"r2SCAN_energy_eV": 0.04, "is": "W 0.7 Å from a site of In, with a displaced In atom 3.1 Å from it. Nearest to the guest are 7 O at 1.87 to 2.16 Å."}, "D": {"r2SCAN_energy_eV": 0.06, "is": "W between the sites. Nearest to the guest are 3 O at 1.83 Å and 3 O at 2.13 to 2.19 Å."}, "E": {"r2SCAN_energy_eV": 0.21, "is": "W 0.8 Å from a site of In, with a displaced In atom 3.2 Å from it. Nearest to the guest are 6 O at 1.85 to 2.07 Å."}}, "hops": [{"hop": 1, "between": ["E", "C"], "largest_moves": "O by 0.7 Å", "r2SCAN_energies_along_it_eV": [0.21, 0.23, 0.18, 0.07, 0.04]}, {"hop": 2, "between": ["E", "D"], "largest_moves": "In by 1.9 Å and W by 1.8 Å", "r2SCAN_energies_along_it_eV": [0.21, 0.51, 1.16, 1.2, 1.47, 1.56, 1.13, 0.4, 0.06]}, {"hop": 3, "between": ["C", "C"], "largest_moves": "In by 3.3 Å", "r2SCAN_energies_along_it_eV": [0.04, 0.28, 0.87, 1.5, 1.57, 1.52, 1.19, 0.61, 0.2, 0.04], "is_the_highest": true}], "a_sequence_of_hops_that_repeats": [1, 2, 2, 1, 3], "at_the_highest_saddle": "Nearest to the guest are 4 O at 1.86 to 1.97 Å and 3 O at 2.18 to 2.20 Å.", "r2SCAN_top_of_the_lowest_path_found_that_passes_through_A_as_relaxed_eV": 1.93, "in_HSE06": "Its value is from another path than this one, which comes close in r²SCAN."}, "r2SCAN_as_relaxed_by_sites_in_the_supercell_eV": {"84": 1.69, "252": 1.57, "84, for the larger cell's form and saddle": 1.34}, "structures": {"about": "The cells are the host's r²SCAN ones. The atoms are those within 4.5 Å of the guest, in Å from it, as r²SCAN relaxed them. The saddle needn't lie beside the lowest form.", "space_group": "P2/m (10)", "conventional_cell_ang": [[5.758, 0.0, 0.0], [0.0, 3.296, 0.0], [-2.003, 0.0, 8.598]], "supercell_ang": [[7.76, 9.887, -8.598], [7.76, -9.887, -8.598], [-9.513, 9.887, -8.598]], "lowest_form": ["W 0.00 0.00 0.00", "O -1.78 0.00 0.56", "O 0.87 -1.59 0.54", "O 0.87 1.59 0.54", "O -0.82 -1.35 -1.32", "O -0.82 1.35 -1.32", "O 1.51 0.00 -1.41", "O 0.00 0.00 2.26", "In -2.07 0.00 -2.30", "Ga 0.89 -1.72 2.54", "Ga 0.89 1.72 2.54", "Zn -2.17 0.00 2.53", "In 2.82 1.67 -0.74", "In 2.82 -1.67 -0.74", "In -0.15 3.35 -0.74", "In -0.15 -3.35 -0.74", "In -3.20 1.77 -0.03", "In -3.20 -1.77 -0.03", "O 3.69 0.00 0.30", "Zn 1.71 0.00 -3.47", "O -0.30 0.00 -3.87", "O -1.95 3.39 0.40", "O -1.95 -3.39 0.40", "O -3.80 0.00 -1.17", "O 1.75 3.27 -1.65", "O 1.75 -3.27 -1.65", "O 2.73 1.67 2.70", "O 2.73 -1.67 2.70", "O -0.07 -3.32 2.61", "O -0.07 3.32 2.61", "O -3.19 1.67 2.26", "O -3.19 -1.67 2.26", "Zn 3.72 0.00 2.29"], "highest_saddle": ["W 0.00 0.00 0.00", "O -0.94 1.58 -0.28", "O -0.94 -1.58 -0.28", "O 1.89 0.00 -0.31", "O 0.10 0.00 -1.96", "O 0.81 1.36 1.50", "O 0.81 -1.36 1.50", "O -1.56 0.00 1.55", "In 0.09 0.00 2.81", "Ga 2.05 0.00 -2.29", "Zn -1.06 1.81 -2.27", "Zn -1.06 -1.81 -2.27", "In 2.93 1.70 0.96", "In 2.93 -1.70 0.96", "In -2.96 1.65 0.92", "In -2.96 -1.65 0.92", "In -0.02 3.36 1.04", "In -0.02 -3.36 1.04", "O 1.88 3.27 -0.14", "O 1.88 -3.27 -0.14", "O -3.83 0.00 -0.16", "O 2.86 1.67 -2.31", "O 2.86 -1.67 -2.31", "O -2.99 1.67 -2.30", "O -2.99 -1.67 -2.30", "O 0.09 3.36 -2.42", "O 0.09 -3.36 -2.42", "O 3.74 0.00 2.03", "O -1.97 3.21 1.98", "O -1.97 -3.21 1.98", "Ga 1.94 3.33 -2.10", "Ga 1.94 -3.33 -2.10", "Ga -3.90 0.00 -2.11"]}, "notes_on_the_results": {"doubts": ["In r²SCAN a form with the displaced host atom further from the guest, or the host further rearranged, lies up to 2.0 eV below the lowest compact form. It isn't the zero here, so the barrier may be too low by that much, or the defect may break up before it travels."]}, "warnings_in_any_run_including_those_set_aside": {"cutoff_below_recommended": "The cutoff of 420 eV is below the recommended 500 eV.", "changed_orbitals": "An atom's p, d or f electrons moved to other orbitals or atoms between two SCF runs.", "lost_moment": "An atom or the cell lost its initial magnetic moment.", "changed_spin": "The magnetic moment of an atom or the cell changed by 0.1 Bohr magnetons between two SCF runs.", "neb_end_point": "The last end point has a residual force of 1.08 eV/Å, so the barrier from this end point is underestimated.", "barrier_in_doubt": "The path is highest at an end point, so it has no barrier, to the accuracy of force_tolerance.", "no_starting_moments": "The calculation may have missed a lower-energy magnetic state."}, "run_times": ["a first look at one charge, with several r²SCAN relaxations side by side, in our DFT code (85 atoms): 354 s on 16 vCPUs (AMD EPYC).", "a stretch of the search, which is many r²SCAN relaxations and elastic bands, in our DFT code, 10 runs (85 to 253 atoms): 2,991 to 7,970 s each on 16 vCPUs (AMD EPYC).", "r²SCAN single point, in our DFT code, 2 runs (85 atoms): 22 to 23 s each on 16 vCPUs (AMD EPYC).", "r²SCAN single point, at the higher cutoff and on the finer mesh, in our DFT code, 7 runs (253 atoms): 275 to 338 s each on 16 vCPUs (AMD EPYC).", "relaxations in r²SCAN and then in HSE06, in our DFT code, 3 runs (85 atoms): 78 to 105 s each on 16 vCPUs (AMD EPYC).", "elastic bands in r²SCAN and then in HSE06, with their ends' relaxations, in our DFT code, 4 runs (85 atoms): 430 to 565 s each on 16 vCPUs (AMD EPYC).", "HSE06 single point, in our DFT code (85 atoms): 41 s on 16 vCPUs (AMD EPYC).", "r²SCAN single points that test a closed shell against spin-polarised states, in our DFT code (253 atoms): 597 s on 16 vCPUs (AMD EPYC).", "r²SCAN and HSE06 single points that test a closed shell against spin-polarised states, in our DFT code, 2 runs (85 atoms): 374 to 384 s each on 16 vCPUs (AMD EPYC)."]}